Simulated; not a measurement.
{"formula": "K4CdAs2", "space_group": "R-3m", "property": "electric field gradients and quadrupole couplings", "method": {"name": "r²SCAN+rVV10", "program": "dft", "known_error": "In our tests on 74 crystals, 83 quadrupole couplings of various elements lay typically 10% from the measured ones, and within 25% four times in five, though small ones can be far off."}, "notes": ["The gradients are for atoms at rest. Vzz is the tensor's principal value of largest size. A coupling is the size of eQVzz/h, for the isotope's tabulated quadrupole moment Q (Stone, IAEA, INDC(NDS)-0833, 2021). A site's number counts its element's sites in the structure's order."], "caution": "The crystal's structure or ground state is in some doubt; see the notes after the results.", "structure": {"cell": {"a": 5.74, "c": 27.667}, "sites": [["K", "6c", 0, 0, 0.208], ["K", "6c", 0, 0, 0.391], ["Cd", "3a", 0, 0, 0], ["As", "6c", 0, 0, 0.0895]], "relaxed_in": "r²SCAN+rVV10", "starting_structure": "a measured one from the Crystallography Open Database"}, "values": {"sites": {"K1": {"Vzz_1e21_V_per_m2": 0.28, "asymmetry": 0.0, "isotope": "39K", "quadrupole_coupling_size_MHz": 0.404, "highest_NQR_line_MHz": 0.202}, "K2": {"Vzz_1e21_V_per_m2": 3.28, "asymmetry": 0.0, "isotope": "39K", "quadrupole_coupling_size_MHz": 4.78, "highest_NQR_line_MHz": 2.39}, "Cd": {"Vzz_1e21_V_per_m2": -30.5, "asymmetry": 0.0}, "As": {"Vzz_1e21_V_per_m2": 11.0, "asymmetry": 0.0, "Vzz_axis": "along c (towards a neighbouring Cd)", "isotope": "75As", "quadrupole_coupling_size_MHz": 82.5, "highest_NQR_line_MHz": 41.3}}}, "ground_state": {"method": "r²SCAN+rVV10", "program": "dft", "energy_above_hull_meV_per_atom": 0, "magnetic_order": "none"}, "notes_on_the_results": {"notes": ["By Löwdin's projections, As's p orbital along the axis of Vzz holds 1.41 electrons, and the two across it 1.64 each on average. These counts move charge from anions to cations, so they compare only between sites with like neighbours, and to about 0.03 electron. In our tests such counts followed large changes of a gradient, but not always those of about 10%.", "The remaining notes are on the crystal's structure and ground state.", "At its size, the gap in r²SCAN+rVV10 is typically 20 to 40% too narrow, by our tests, and can be under half the real one."]}, "run_times": {"this_property": ["r²SCAN+rVV10 single point with electric field gradients (7 atoms, 196 k-points): 14 s on 4 vCPUs (AMD EPYC).", "r²SCAN+rVV10 single point (7 atoms, 196 k-points): 15 s on 4 vCPUs (AMD EPYC).", "Together these used 1.9 vCPU-minutes."]}}